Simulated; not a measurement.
{"formula": "Fr2KCeF6", "space_group": "Fm-3m", "property": "magnetic ordering temperature, exchange couplings and magnons", "method": {"name": "r²SCAN+U (U = 1 eV on Ce) fit to collinear orders' energies, with a classical Monte Carlo", "program": "The DFT code and UppASD 6.0.2", "known_error": "Our tests had too few crystals with such spins to give its error."}, "notes": ["These values belong to the calculated collinear order, which may well not be the real one, and another order would have others.", "The couplings are from the energies of collinear orders, with the relaxed crystal held. 8 runs were made, in cells of up to 40 atoms. The k-meshes have 12 to 36 points.", "The remaining notes are on the crystal's structure and ground state.", "Nearly all the compounds of Fr from which the hull is built are copies of like elements' compounds, so a missing competing phase is likelier than usual.", "In our tests on UO₂, CeO₂ and CeF₃, the gap in r²SCAN+U was about 1 to 3 eV too narrow (against the measured gaps in Chen and Kaltsoyannis, J. Phys. Chem. C 126, 11426, 2022; Lukens et al., Chemical Science, 2023; and Itoh et al., Journal of Luminescence, 2009).", "r²SCAN+U can choose the wrong magnetic order, or give one to a crystal that really has none."], "caution": "Some of these results are doubtful; see the notes after them.", "values": {"curie_temperature_K": null}, "structure": {"cell": {"a": 9.713}, "sites": [["Fr", "8c", 0.25, 0.25, 0.25], ["K", "4a", 0, 0, 0], ["Ce", "4b", 0.5, 0.5, 0.5], ["F", "24e", 0.2641, 0, 0]], "relaxed_in": "r²SCAN+U (U = 1 eV on Ce)", "starting_structure": "a guess, made by putting other elements into another crystal's structure, with its cell estimated from like compounds, by learned potentials and a fit to DFT's volumes"}, "ground_state": {"method": "r²SCAN+U", "program": "dft", "energy_above_hull_meV_per_atom": 0, "magnetic_order": "ferromagnetic", "kind_of_order_is_decided_in_this_method": false}, "notes_on_the_results": {"notes": ["The fit is too poor for any of the figures below to be given as a value. Such a misfit comes from couplings of more than two spins, from orbitals that are filled differently in different orders, or from longer couplings than could be fitted.", "They are fitted to E = −Σ J e·e over pairs of unit vectors, so a positive J favours parallel spins. There is 1 coupling, out to 6.9 Å, which takes in those of longer bonds. The fit misses the energies by 0.00 meV per spin, where those energies span 0.00 meV per spin. The spins are Ce 1.0 μB, by the orders' net moments. Spin–orbit coupling is left out, and the functional describes the f moments of Ce badly, so what follows may be far from the truth.", "No coupling reaches 0.01 meV, so its spins are as good as free, and there are no values.", "The remaining notes are on the crystal's structure and ground state.", "The magnetic order is undecided, since the lowest states are too close to rank with confidence."]}, "run_times": {"this_property": ["r²SCAN+U single point, 4 runs (20 atoms, spin-polarised): from 40 s (25 k-points) to 68 s (36 k-points) on 4 vCPUs (Intel Xeon), summing to 3.7 min.", "r²SCAN+U single point, 4 runs (40 atoms, spin-polarised): from 33 s (16 k-points) to 78 s (12 k-points) on 16 vCPUs (Intel Xeon), summing to 3.8 min.", "Together these used 76 vCPU-minutes."]}}